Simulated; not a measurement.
{"formula": "Sc2IrAu", "space_group": "P4/mmm", "property": "Mössbauer parameters", "of": {"nucleus": "193Ir"}, "method": {"name": "r²SCAN", "program": "dft", "known_error": "These runs use's own PAW data, which differ from the ground state's."}, "notes": ["Spin–orbit coupling is left out, which can move the gradients at and beside Ir and Au. In our tests it moved some heavy elements' by next to nothing, and Bi's in Bi₂Se₃ by over half."], "structure": {"cell": {"a": 3.205, "c": 6.991}, "sites": [["Sc", "2g", 0, 0, 0.2353], ["Ir", "1c", 0.5, 0.5, 0], ["Au", "1d", 0.5, 0.5, 0.5]], "relaxed_in": "r²SCAN", "starting_structure": "a calculated one from the Alexandria database"}, "values": {"sites": {"Ir": {"isomer_shift_mm_per_s": 1.3, "quadrupole_splitting_mm_per_s": 0.17, "Vzz_1e21_V_per_m2": 1.09, "asymmetry": 0.36, "Vzz_axis": "along c"}}}, "ground_state": {"method": "r²SCAN", "program": "dft", "energy_above_hull_meV_per_atom": 15, "magnetic_order": "none"}, "notes_on_the_results": {"notes": ["The parameters are for atoms at rest. Velocities are for the γ ray of 73 keV. The splitting has the sign of eQVzz, for the ground level's tabulated quadrupole moment Q of +751 mb (Stone, IAEA, INDC(NDS)-0833, 2021).", "By Löwdin's projections in the DFT code, Ir's d orbitals hold 8.12 electrons, and dxy + dx²−y² − (dxz + dyz)/2 − dz² is −0.11, with z along the axis of Vzz. These counts move charge from anions to cations, so they compare only between sites with like neighbours, and to about 0.03 electron. A positive imbalance makes Vzz more positive, but uneven p orbitals, which aren't counted, often outweigh it.", "The isomer shift is against Ir metal, from the density at the nucleus by a straight line that is fitted to the measured shifts of 7 sites. So few sites make the known error itself unsure, and five of them are complex ions, which we calculated in salts of our own choice.", "The remaining notes are on the crystal's structure and ground state.", "The crystal's relaxation began in space group Pmmm with 4 atoms in the primitive cell, and ended within 0.03 Å of the higher symmetry of space group P4/mmm."]}, "run_times": {"this_property": ["r²SCAN single point with electric field gradients (4 atoms, 13,750 k-points): 1.8 min on 4 vCPUs (Intel Xeon).", "r²SCAN single point with electric field gradients on a coarser k-mesh as a check (4 atoms, 5,184 k-points): 2.1 min on 4 vCPUs (Intel Xeon).", "r²SCAN single point (4 atoms, 2,940 k-points): 32 s on 4 vCPUs (AMD EPYC).", "Together these used 18 vCPU-minutes."]}}